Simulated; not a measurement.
{"formula": "SrCuTeF", "space_group": "P4/nmm", "property": "point defect", "of": {"defect": "Li on Sr's site"}, "method": {"name": "r²SCAN supercell at one k-point, searched from several starting structures in PBEsol, corrected for its size, and set against HSE06's band edges", "program": "VASP 6.6.1, with our DFT code for the band edges and the permittivity, and pydefect 0.10.1 for the correction", "known_error": "Twenty-four acceptors' levels were 0.26 eV from measured ones on average, and mostly too deep; formation energies were 0.5 eV off for Schottky and Frenkel pairs, nearly all in halides, and a like calculation of neutral oxygen vacancies was 0.8 eV off."}, "notes": ["Charges from +1 to −1 were calculated, in a supercell of 48 atoms whose images lie 9.5 Å apart. There, at one mean-value k-point, away from Γ, VASP relaxed seven defect structures with PBEsol, and then, with r²SCAN, the best at each charge that the defect held. A relaxation stops, often at its first step in the second functional, once it is predicted to gain under 4 meV more in the first or 8 meV in the second, and that gain is counted. One that runs out of steps may have up to 50 meV left. The size correction (after Kumagai and Oba) uses a static permittivity of 12.1 to 13.1 by axis.", "The remaining notes are on the crystal's structure and ground state.", "r²SCAN puts Cu's and Ag's filled d levels too high, so such a compound's gap is typically 0.6 to 1.1 eV too narrow, and can close.", "With spin–orbit coupling a gap in r²SCAN is usually too narrow, so it needn't be nearer the real one than the gap without."], "caution": "Some of these results are doubtful; see the notes after them.", "values": {"host_band_gap_eV": 2.54, "stable_charges": [0, -1], "transition_levels": [{"charges": "0/-1", "above_valence_band_eV": 0.08, "below_conduction_band_eV": 2.46, "kind": "shallow acceptor"}], "formation_energy_with_fermi_level_at_valence_band_top_eV": {"0": 0.93, "-1": 1.01}, "formation_energy_with_fermi_level_in_mid_gap_eV": -0.26, "growth_for_these_energies": {"favours_the_defect": "most", "chemical_potentials_from_elements_at_0_K_eV": {"Li": -1.91, "Sr": -3.86}, "in_equilibrium_with": ["the phases into which the crystal would decompose, in its place", "elemental Cu", "solid Cu₇Te₄ from OQMD", "solid SrF₂ from the Materials Project", "solid SrTe from the Materials Project", "solid LiF from the Materials Project"]}}, "structure": {"origin_choice": 2, "cell": {"a": 4.24, "c": 9.206}, "sites": [["Sr", "2c", 0.25, 0.25, 0.3542], ["Cu", "2a", 0.75, 0.25, 0], ["Te", "2c", 0.25, 0.25, 0.8262], ["F", "2b", 0.75, 0.25, 0.5]], "relaxed_in": "r²SCAN", "starting_structure": "a calculated one from the Materials Project"}, "ground_state": {"method": "r²SCAN", "program": "our DFT code", "energy_above_hull_meV_per_atom": 11, "magnetic_order": "none"}, "notes_on_the_results": {"notes": ["Aligned by the mean electrostatic potential, HSE06's valence-band top lies 0.51 eV below r²SCAN's, and its conduction-band bottom 0.20 eV above r²SCAN's, whose gap is 1.84 eV with the supercell's settings. These values leave out spin–orbit coupling, which narrows the ground state's gap by 0.15 eV. Unless it is said below, a deep level stays put while those edges move, so its depth changes by that edge's shift.", "The level (0/−1) is shallow: no deeper state of its hole was found by a search that began in PBEsol, and a hydrogen-like model with a calculated band mass of 0.93 free-electron masses binds it by roughly 0.082 eV.", "At a charge of −1, it has 4 F at 2.08 to 2.11 Å, where Sr had 4 F at 2.51 Å and 4 Te at 3.43 Å (of which 4 Te are now 3.95 to 4.01 Å away), and lies 1.0 Å off the site.", "These energies put the crystal 11 meV per atom above its competing phases of other formulas, which is within the functional's error, so it is taken as level with them, which narrows the chemical potentials' range or fixes them.", "F₂ is taken as no richer than at 1000 K and 1 bar, and all else is at 0 K. With the Fermi level less than 1.54 eV below the conduction-band bottom its energy is below zero, so it would form until it had pushed the Fermi level back.", "Only the nearest neighbours are listed, so longer bonds may be left out. HSE06 often makes so wide a gap too narrow, by a few tenths of an eV or, in the widest, by over 2 eV, so levels may lie further from one edge or both than is given, and one just inside the true gap may be missed. The edges' error also passes into the formation energies of charged states, and of those with a shallow or localised carrier."]}, "run_times": {"this_property": ["Our DFT code, r²SCAN single point (8 atoms, 64 k-points): 6 s on 4 vCPUs (AMD EPYC).", "Our DFT code, HSE06 single point (8 atoms, 64 k-points): 17 s on 16 vCPUs (AMD EPYC).", "Our DFT code, r²SCAN single point with band energies (8 atoms, 128 k-points, bands at 4 k-points): 9 s on 4 vCPUs (AMD EPYC).", "Our DFT code, r²SCAN DFPT Γ-point phonons, permittivity and Born charges with their ground state (8 atoms, 100 k-points, further k-points of its own for the field's response): 28 s on 16 vCPUs (AMD EPYC).", "pydefect, finite-size charge corrections, 6 runs: 2 to 3 s each on 4 vCPUs (AMD EPYC), summing to 14 s.", "Its runs, timed or not, include those on the perfect crystal, and any on an element, but not those behind its hull of competing phases."]}}